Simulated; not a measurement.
{"formula": "PrCuSi", "space_group": "P6_3/mmc", "property": "pair of antisites", "of": {"defect": "Cu and Si on each other's sites", "charge": 0}, "method": {"name": "r²SCAN supercell, relaxed in a fixed cell", "program": "our DFT code", "known_error": "It wasn't checked against measurement; in our tests larger cells changed it by up to 0.52 eV, and may change it by more where the two atoms aren't neighbours or leave their sites."}, "notes": ["Two nearby atoms of unlike elements, from among Cu, Pr and Si, were exchanged in a supercell of 48 atoms that repeats every 11.0 Å, and all atoms were relaxed in the fixed cell.", "The remaining notes are on the crystal's structure and ground state.", "Pr is calculated as trivalent, with its 4f electrons held in the core, so their moment and levels are left out. Its PAW file is pslibrary's, regenerated with an added f projector that was set by agreement with VASP."], "caution": "The crystal's structure or ground state is in some doubt; see the notes after the results.", "structure": {"cell": {"a": 4.171, "c": 8.263}, "sites": [["Pr", "2a", 0, 0, 0], ["Cu", "2c", "1/3", "2/3", 0.25], ["Si", "2d", "1/3", "2/3", 0.75]], "relaxed_in": "r²SCAN", "starting_structure": "a measured one from the Crystallography Open Database"}, "values": {"energy_to_exchange_two_nearby_atoms_eV": 0.76}, "ground_state": {"method": "r²SCAN", "program": "our DFT code", "energy_above_hull_meV_per_atom": 0, "magnetic_order_without_4f_moments": "none"}, "notes_on_the_results": {"notes": ["The cheapest pair that stays exchanged is Cu–Si (2.41 Å), whose exchange takes 0.76 eV.", "The mean distance to the atoms that were nearest to each site goes from 2.41 to 2.41 Å with Si on Cu's site (2 Si and 1 Cu) and from 2.41 to 2.46 Å with Cu on Si's site (1 Si and 2 Cu).", "A learned potential (PET-OMat) gave DFT its first guesses, and found no other low minimum by pushing the atoms around this pair, leaving aside any in which it goes back. Also relaxed: Cu–Pr (5.24 Å) from a pushed guess, 4.35 eV higher; Cu–Pr (5.24 Å) from its first guess, 4.49 eV higher; Pr–Si (5.24 Å) from its first guess, 5.17 eV higher; Pr–Si (5.24 Å) from a pushed guess, 5.49 eV higher. Part of that comparison is only on the relaxation's coarser k-points. Cu–Pr (3.17 Å) and Pr–Si (3.17 Å) don't count, since on relaxing one of the two atoms goes back to its own site.", "The remaining notes are on the crystal's structure and ground state.", "Learned potentials relaxed some other structures of this formula and put them higher, and DFT didn't calculate them, so one may still be lower."]}, "run_times": {"this_property": ["The learned potential PET-OMat, relaxations of a supercell with an antisite pair, 2 runs (48 atoms): 31 s (2 defect positions) and 36 s (3 defect positions) on 16 vCPUs.", "Our DFT code, r²SCAN relaxation in a fixed cell, 9 runs (48 atoms, 16 k-points): from 23 s (5 steps) to 3.0 min (9 steps) on 16 vCPUs (Intel Xeon), summing to 14 min.", "Our DFT code, r²SCAN single point, 16 runs (48 atoms): from 41 s (16 k-points, spin-polarised) to 6.9 min (144 k-points) on 16 vCPUs (Intel Xeon), summing to 31 min.", "Our DFT code, r²SCAN single point, 2 runs (6 atoms): 12 s (128 k-points) and 29 s (1,152 k-points) on 4 vCPUs (Intel Xeon).", "Together these used 12 vCPU-hours.", "Its runs, timed or not, include those on the perfect crystal."]}}